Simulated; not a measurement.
{"material": "amorphous Sr₀.₉Hf₀.₁O₁.₁ on Ge", "family": "amorphous insulators on silicon, germanium and other cubic channels", "design": {"channel": "Ge", "host": "Sr", "guest": "Hf", "share": 0.1, "nitrogen": 0}, "what": "one periodic stack of amorphous Sr₀.₉Hf₀.₁O₁.₁ and Ge(001), with two interfaces", "formula": "Hf6Sr53Ge88O81", "method": "A stack is periodic, with two abrupt interfaces on Ge(001), and has no native oxide, interlayer, hydrogen or fixed charge. The insulator has just enough extra anions to take the electrons of the faces' cut bonds. The insulator was melted and quenched between the faces by the learned potential PET-MAD, with every mass set to 25 u, under restraints that keep the channel whole, its back bonds free of anions, the anions apart and the film unpolarised. Then r²SCAN relaxed it for up to about eight steps at one k-point, with the channel's inner planes held, and lined up the two sides by the potentials at their atoms. The insulator's edges are medians over 6 cells of the glass alone, which PET-MAD quenched and r²SCAN relaxed. They are from PBE0 with 1/ε∞ of exact exchange, in one snapshot of PET-MAD's zero-point and 300 K vibrations. The channel's edges are HSE06's at r²SCAN's lattice, with the valence edge raised as spin–orbit coupling raises r²SCAN's. The code is our DFT code, but for the channel's lattice and spin–orbit shift and the glass's ε∞, which are VASP's.", "check_against_measurements": {"summary": "This method failed its check, against internal photoemission from one group on 12 channels and photoemission from seven groups on silicon. Between channels, a change in the insulator's conduction edge over the channel's valence edge was 0.68 eV off (root mean square), where 0.5 was allowed and predicting no change gives 0.70. A change of insulator was 0.69 eV off for electrons, against 0.64, and 0.87 for holes, against 0.92. Without silica, both were about twice as far off as predicting no change. Against internal photoemission, the conduction edges of insulators other than silica lay 0.5 eV too low on silicon, on average, and 0.5 eV too high on germanium. Barriers for holes were 0.7 eV too high on average, and Al₂O₃'s and HfO₂'s on silicon 0.9 to 2.3 eV too high. Nine of the alloy channels weren't compared, SiGe among them. The channel's gap, which the barrier for electrons subtracts, is unchecked, as are the density, the permittivity and the bonds.", "properties": {}}, "caveats": ["The potential feels no long-range field, and it sets where the ions near the interface end up, and so the interface's dipole. Melting eight pairs again in r²SCAN moved their mean barriers by up to 0.7 eV, and the standard errors leave that out.", "A stack has a gap if r²SCAN gives it over 0.3 eV at its one k-point. The others are averaged in, and the mean is unsound if they are the majority.", "By our own rule, a cell is partly crystallised if its cations' strongest Bragg peak is over half a perfect crystal's. Glassy ones have 0.15 to 0.4 of it, and some lie between.", "The hybrid's gaps of these glasses can miss those of real films by about 2 eV either way. Silica's is 9.9 eV against a measured 8.9 (Afanas'ev and Stesmans, 2000)."], "this_stack": {"electron_barrier_ev": 1.737, "hole_barrier_ev": 1.992, "r2scan_gap_at_one_k_point_ev": 0.501}, "mean_of_all_stacks": {"electron_barrier_ev": 1.905, "hole_barrier_ev": 1.825, "percent_with_a_gap": 90.0}, "partly_crystallised": false, "strongest_bragg_peak_of_the_cations": 0.134, "mean_atom_of_the_channel_faces": {"bonds_to_insulator_anions": 2.062, "bonds_to_insulator_cations": 0.0, "bonds_along_the_face": 0.0, "share_with_under_four_bonds": 0.062}, "largest_force_left_ev_angstrom": 0.272, "quench_ps": 13.8, "structure_from_learned_potential": {"lattice_angstrom": [[11.361, 0.0, 0.0], [0.0, 11.361, 0.0], [0.0, 0.0, 37.754]], "sites_fractional": [["Ge", 0.0189, 0.0224, 0.3784], ["Ge", 0.2323, 0.2381, 0.3797], ["Ge", 0.9772, 0.4943, 0.3742], ["Ge", 0.2671, 0.7763, 0.3757], ["Ge", 0.4826, 0.9748, 0.3774], ["Ge", 0.7662, 0.2756, 0.3743], ["Ge", 0.5219, 0.5173, 0.3764], ["Ge", 0.7299, 0.729, 0.3838], ["Ge", 0.1246, 0.3792, 0.3401], ["Ge", 0.3744, 0.1251, 0.3414], ["Ge", 0.126, 0.8841, 0.3392], ["Ge", 0.3783, 0.6304, 0.3402], ["Ge", 0.6265, 0.3819, 0.3369], ["Ge", 0.8751, 0.1262, 0.34], ["Ge", 0.6252, 0.8662, 0.3414], ["Ge", 0.8664, 0.6351, 0.3397], ["Ge", 0.0014, 0.2504, 0.3018], ["Ge", 0.252, 0.0043, 0.3012], ["Ge", 0.0005, 0.7536, 0.3026], ["Ge", 0.2528, 0.5021, 0.3026], ["Ge", 0.4991, 0.25, 0.3023], ["Ge", 0.7488, 0.9975, 0.3033], ["Ge", 0.5015, 0.7501, 0.3012], ["Ge", 0.7524, 0.5047, 0.3003], ["Ge", 0.125, 0.125, 0.2633], ["Ge", 0.375, 0.375, 0.2633], ["Ge", 0.125, 0.625, 0.2633], ["Ge", 0.375, 0.875, 0.2633], ["Ge", 0.625, 0.125, 0.2633], ["Ge", 0.875, 0.375, 0.2633], ["Ge", 0.625, 0.625, 0.2633], ["Ge", 0.875, 0.875, 0.2633], ["Ge", 0.0, 0.0, 0.2257], ["Ge", 0.25, 0.25, 0.2257], ["Ge", 0.0, 0.5, 0.2257], ["Ge", 0.25, 0.75, 0.2257], ["Ge", 0.5, 0.0, 0.2257], ["Ge", 0.75, 0.25, 0.2257], ["Ge", 0.5, 0.5, 0.2257], ["Ge", 0.75, 0.75, 0.2257], ["Ge", 0.125, 0.375, 0.1881], ["Ge", 0.375, 0.125, 0.1881], ["Ge", 0.125, 0.875, 0.1881], ["Ge", 0.375, 0.625, 0.1881], ["Ge", 0.625, 0.375, 0.1881], ["Ge", 0.875, 0.125, 0.1881], ["Ge", 0.625, 0.875, 0.1881], ["Ge", 0.875, 0.625, 0.1881], ["Ge", 0.0, 0.25, 0.1505], ["Ge", 0.25, 0.0, 0.1505], ["Ge", 0.0, 0.75, 0.1505], ["Ge", 0.25, 0.5, 0.1505], ["Ge", 0.5, 0.25, 0.1505], ["Ge", 0.75, 0.0, 0.1505], ["Ge", 0.5, 0.75, 0.1505], ["Ge", 0.75, 0.5, 0.1505], ["Ge", 0.125, 0.125, 0.1128], ["Ge", 0.375, 0.375, 0.1128], ["Ge", 0.125, 0.625, 0.1128], ["Ge", 0.375, 0.875, 0.1128], ["Ge", 0.625, 0.125, 0.1128], ["Ge", 0.875, 0.375, 0.1128], ["Ge", 0.625, 0.625, 0.1128], ["Ge", 0.875, 0.875, 0.1128], ["Ge", 0.0016, 0.9995, 0.074], ["Ge", 0.2496, 0.2533, 0.0752], ["Ge", 0.0024, 0.5006, 0.0725], ["Ge", 0.2515, 0.7503, 0.0741], ["Ge", 0.5043, 0.9951, 0.0744], ["Ge", 0.7526, 0.2516, 0.0736], ["Ge", 0.5065, 0.4949, 0.0759], ["Ge", 0.7564, 0.7437, 0.0747], ["Ge", 0.1423, 0.3857, 0.0352], ["Ge", 0.3793, 0.1298, 0.0396], ["Ge", 0.1273, 0.8747, 0.0357], ["Ge", 0.3916, 0.6296, 0.0408], ["Ge", 0.635, 0.3845, 0.0354], ["Ge", 0.8768, 0.1244, 0.036], ["Ge", 0.6308, 0.8645, 0.0375], ["Ge", 0.8712, 0.6206, 0.0327], ["Ge", 0.0206, 0.2451, 0.0013], ["Ge", 0.2369, 0.0293, 0.0013], ["Ge", 0.983, 0.7732, 0.996], ["Ge", 0.3024, 0.4963, 0.9985], ["Ge", 0.5211, 0.2329, 0.0014], ["Ge", 0.7537, 0.988, 0.998], ["Ge", 0.5039, 0.7441, 0.9982], ["Ge", 0.726, 0.5286, 0.9849], ["O", 0.861, 0.2572, 0.8153], ["Sr", 0.7602, 0.0137, 0.4305], ["O", 0.5313, 0.292, 0.4878], ["Sr", 0.5233, 0.221, 0.6354], ["O", 0.5175, 0.795, 0.5185], ["Sr", 0.0386, 0.5264, 0.9498], ["O", 0.5934, 0.221, 0.7446], ["Sr", 0.3722, 0.7933, 0.4698], ["O", 0.3856, 0.5921, 0.8458], ["Sr", 0.1668, 0.5114, 0.8447], ["O", 0.789, 0.6992, 0.8673], ["Hf", 0.5307, 0.3876, 0.9295], ["Sr", 0.2917, 0.8295, 0.7057], ["O", 0.1826, 0.8844, 0.4793], ["Sr", 0.514, 0.5822, 0.5282], ["Sr", 0.9937, 0.7427, 0.8757], ["Hf", 0.9607, 0.8887, 0.7347], ["O", 0.5561, 0.8199, 0.809], ["O", 0.6307, 0.1148, 0.9993], ["Sr", 0.4428, 0.39, 0.8523], ["O", 0.5825, 0.5337, 0.9032], ["O", 0.2345, 0.1782, 0.5138], ["Sr", 0.9065, 0.5266, 0.5171], ["O", 0.3526, 0.5885, 0.4809], ["Sr", 0.6898, 0.3535, 0.697], ["Sr", 0.3684, 0.1749, 0.7296], ["O", 0.0357, 0.752, 0.9519], ["Sr", 0.5518, 0.0099, 0.7704], ["Sr", 0.4288, 0.2314, 0.5485], ["O", 0.4165, 0.9713, 0.7247], ["O", 0.4066, 0.6653, 0.6632], ["O", 0.5907, 0.2802, 0.8916], ["Sr", 0.3169, 0.3616, 0.4872], ["O", 0.3205, 0.2557, 0.6091], ["O", 0.7033, 0.5824, 0.5027], ["Sr", 0.99, 0.3385, 0.4481], ["O", 0.1382, 0.7218, 0.8268], ["O", 0.1302, 0.8665, 0.7457], ["O", 0.833, 0.2533, 0.8877], ["O", 0.4902, 0.2122, 0.9543], ["Sr", 0.029, 0.5047, 0.6284], ["O", 0.8253, 0.5844, 0.9522], ["Sr", 0.2777, 0.2473, 0.9355], ["O", 0.5273, 0.6457, 0.5969], ["O", 0.6661, 0.742, 0.6704], ["O", 0.8365, 0.3468, 0.4872], ["O", 0.5185, 0.832, 0.9069], ["Sr", 0.8055, 0.4857, 0.8941], ["Sr", 0.3719, 0.4942, 0.6073], ["Hf", 0.2274, 0.2946, 0.6555], ["Sr", 0.9404, 0.2243, 0.6786], ["Sr", 0.3596, 0.5107, 0.7031], ["Sr", 0.5337, 0.9545, 0.8561], ["O", 0.967, 0.7318, 0.5062], ["Hf", 0.7177, 0.2481, 0.8472], ["O", 0.4061, 0.3915, 0.9826], ["Sr", 0.8015, 0.1293, 0.7646], ["O", 0.6538, 0.4015, 0.8286], ["Sr", 0.7138, 0.1956, 0.5145], ["O", 0.117, 0.138, 0.3941], ["O", 0.5723, 0.4361, 0.635], ["O", 0.869, 0.3291, 0.7357], ["Sr", 0.8304, 0.6385, 0.6991], ["O", 0.9196, 0.9502, 0.7854], ["O", 0.3506, 0.9997, 0.8238], ["O", 0.6533, 0.1018, 0.8272], ["O", 0.1292, 0.1389, 0.9832], ["Sr", 0.1443, 0.2947, 0.5655], ["Sr", 0.8532, 0.4601, 0.787], ["O", 0.8979, 0.9017, 0.987], ["O", 0.6337, 0.6093, 0.3978], ["O", 0.0254, 0.5386, 0.4157], ["O", 0.9205, 0.7137, 0.7538], ["Sr", 0.4992, 0.2293, 0.4285], ["O", 0.6865, 0.3978, 0.9592], ["O", 0.371, 0.4146, 0.9104], ["O", 0.5422, 0.0246, 0.4169], ["Sr", 0.5001, 0.9831, 0.9528], ["O", 0.122, 0.4478, 0.4809], ["Sr", 0.0649, 0.9638, 0.9381], ["O", 0.3732, 0.8761, 0.3954], ["Sr", 0.7286, 0.7973, 0.4989], ["O", 0.2739, 0.2695, 0.4241], ["Sr", 0.7521, 0.9457, 0.6807], ["O", 0.07, 0.2856, 0.6286], ["Sr", 0.3496, 0.7592, 0.8072], ["Sr", 0.3959, 0.6442, 0.9121], ["Sr", 0.065, 0.2814, 0.759], ["Hf", 0.2889, 0.1622, 0.8242], ["O", 0.7595, 0.008, 0.4902], ["Sr", 0.1896, 0.5824, 0.528], ["Sr", 0.6067, 0.6304, 0.8396], ["O", 0.1634, 0.2374, 0.7026], ["Sr", 0.0199, 0.7694, 0.4453], ["Sr", 0.7513, 0.354, 0.6093], ["O", 0.0363, 0.9725, 0.8775], ["O", 0.4659, 0.4407, 0.4124], ["Sr", 0.7792, 0.7963, 0.7958], ["O", 0.7342, 0.2004, 0.654], ["O", 0.9794, 0.9775, 0.421], ["O", 0.3335, 0.4289, 0.5484], ["O", 0.1344, 0.1465, 0.804], ["Sr", 0.0082, 0.1814, 0.8585], ["O", 0.2208, 0.4674, 0.6551], ["O", 0.3769, 0.2806, 0.7961], ["Sr", 0.6731, 0.4452, 0.4579], ["O", 0.8475, 0.4699, 0.6568], ["Sr", 0.7658, 0.2046, 0.9445], ["O", 0.7105, 0.2322, 0.4154], ["O", 0.9707, 0.3045, 0.9611], ["O", 0.6078, 0.6364, 0.9778], ["O", 0.9167, 0.0509, 0.7148], ["O", 0.244, 0.5655, 0.9614], ["Sr", 0.4367, 0.818, 0.575], ["Sr", 0.1766, 0.0746, 0.461], ["O", 0.2465, 0.2312, 0.8701], ["O", 0.3373, 0.6705, 0.7475], ["Sr", 0.5669, 0.7239, 0.7368], ["Sr", 0.1144, 0.6515, 0.7658], ["O", 0.6165, 0.2249, 0.5734], ["O", 0.0335, 0.4778, 0.567], ["O", 0.3921, 0.2956, 0.6808], ["O", 0.6786, 0.5938, 0.7773], ["Sr", 0.5556, 0.4053, 0.7708], ["O", 0.5713, 0.534, 0.7043], ["O", 0.2487, 0.7558, 0.5609], ["O", 0.0178, 0.533, 0.8883], ["O", 0.7227, 0.9812, 0.9512], ["Sr", 0.2439, 0.5235, 0.4296], ["Hf", 0.5666, 0.6154, 0.6506], ["Sr", 0.0975, 0.8647, 0.5345], ["O", 0.7093, 0.9035, 0.7418], ["Sr", 0.7093, 0.7607, 0.9265], ["O", 0.2826, 0.9994, 0.9573], ["O", 0.7827, 0.7894, 0.423], ["O", 0.0726, 0.4616, 0.79], ["Sr", 0.1036, 0.9329, 0.8124], ["O", 0.8766, 0.3791, 0.3899], ["O", 0.2105, 0.7222, 0.4149], ["O", 0.9228, 0.8195, 0.6865]]}, "structure_after_r2scan": {"lattice_angstrom": [[11.361, 0.0, 0.0], [0.0, 11.361, 0.0], [0.0, 0.0, 37.754]], "sites_fractional": [["Ge", 0.0123, 0.0206, 0.3752], ["Ge", 0.2242, 0.2365, 0.3766], ["Ge", 0.9734, 0.4904, 0.3731], ["Ge", 0.2619, 0.7758, 0.3761], ["Ge", 0.4764, 0.9738, 0.376], ["Ge", 0.761, 0.2739, 0.3729], ["Ge", 0.518, 0.5167, 0.3752], ["Ge", 0.7258, 0.7268, 0.3813], ["Ge", 0.1204, 0.3798, 0.3386], ["Ge", 0.3719, 0.1251, 0.3402], ["Ge", 0.1232, 0.8802, 0.3383], ["Ge", 0.3749, 0.6318, 0.3402], ["Ge", 0.623, 0.3823, 0.3359], ["Ge", 0.8693, 0.1259, 0.3384], ["Ge", 0.6196, 0.865, 0.3405], ["Ge", 0.865, 0.6328, 0.3389], ["Ge", 0.9993, 0.2489, 0.3008], ["Ge", 0.25, 0.0021, 0.3006], ["Ge", 0.9987, 0.7512, 0.3015], ["Ge", 0.2521, 0.5021, 0.3018], ["Ge", 0.4978, 0.2493, 0.3013], ["Ge", 0.7454, 0.9953, 0.3021], ["Ge", 0.499, 0.7478, 0.3002], ["Ge", 0.7513, 0.5034, 0.2995], ["Ge", 0.125, 0.125, 0.2633], ["Ge", 0.375, 0.375, 0.2633], ["Ge", 0.125, 0.625, 0.2633], ["Ge", 0.375, 0.875, 0.2633], ["Ge", 0.625, 0.125, 0.2633], ["Ge", 0.875, 0.375, 0.2633], ["Ge", 0.625, 0.625, 0.2633], ["Ge", 0.875, 0.875, 0.2633], ["Ge", 0.0, 0.0, 0.2257], ["Ge", 0.25, 0.25, 0.2257], ["Ge", 0.0, 0.5, 0.2257], ["Ge", 0.25, 0.75, 0.2257], ["Ge", 0.5, 0.0, 0.2257], ["Ge", 0.75, 0.25, 0.2257], ["Ge", 0.5, 0.5, 0.2257], ["Ge", 0.75, 0.75, 0.2257], ["Ge", 0.125, 0.375, 0.1881], ["Ge", 0.375, 0.125, 0.1881], ["Ge", 0.125, 0.875, 0.1881], ["Ge", 0.375, 0.625, 0.1881], ["Ge", 0.625, 0.375, 0.1881], ["Ge", 0.875, 0.125, 0.1881], ["Ge", 0.625, 0.875, 0.1881], ["Ge", 0.875, 0.625, 0.1881], ["Ge", 0.0, 0.25, 0.1505], ["Ge", 0.25, 0.0, 0.1505], ["Ge", 0.0, 0.75, 0.1505], ["Ge", 0.25, 0.5, 0.1505], ["Ge", 0.5, 0.25, 0.1505], ["Ge", 0.75, 0.0, 0.1505], ["Ge", 0.5, 0.75, 0.1505], ["Ge", 0.75, 0.5, 0.1505], ["Ge", 0.125, 0.125, 0.1128], ["Ge", 0.375, 0.375, 0.1128], ["Ge", 0.125, 0.625, 0.1128], ["Ge", 0.375, 0.875, 0.1128], ["Ge", 0.625, 0.125, 0.1128], ["Ge", 0.875, 0.375, 0.1128], ["Ge", 0.625, 0.625, 0.1128], ["Ge", 0.875, 0.875, 0.1128], ["Ge", 0.9995, 0.9989, 0.0741], ["Ge", 0.2482, 0.2529, 0.0758], ["Ge", 0.0043, 0.5001, 0.0725], ["Ge", 0.2462, 0.756, 0.0759], ["Ge", 0.4988, 0.999, 0.0756], ["Ge", 0.7496, 0.2524, 0.0739], ["Ge", 0.5068, 0.4941, 0.0759], ["Ge", 0.7579, 0.7388, 0.0745], ["Ge", 0.1396, 0.3789, 0.034], ["Ge", 0.3711, 0.1257, 0.04], ["Ge", 0.1218, 0.8715, 0.0358], ["Ge", 0.3677, 0.6205, 0.0425], ["Ge", 0.6287, 0.38, 0.0345], ["Ge", 0.8718, 0.1225, 0.0362], ["Ge", 0.6349, 0.8799, 0.0391], ["Ge", 0.8673, 0.61, 0.0322], ["Ge", 0.0148, 0.2374, 0.0008], ["Ge", 0.2289, 0.0233, 0.0015], ["Ge", 0.9786, 0.7645, 0.9978], ["Ge", 0.2937, 0.4957, 0.9962], ["Ge", 0.5183, 0.2226, 0.0041], ["Ge", 0.7626, 0.9803, 0.9966], ["Ge", 0.5337, 0.7123, 0.0156], ["Ge", 0.7257, 0.5099, 0.9853], ["O", 0.8121, 0.2194, 0.8135], ["Sr", 0.754, 0.0063, 0.4292], ["O", 0.5127, 0.2751, 0.4849], ["Sr", 0.4944, 0.1872, 0.6322], ["O", 0.5086, 0.7745, 0.5224], ["Sr", 0.0246, 0.5144, 0.9491], ["O", 0.5583, 0.1843, 0.7431], ["Sr", 0.3375, 0.7793, 0.483], ["O", 0.3527, 0.5589, 0.8459], ["Sr", 0.1325, 0.4852, 0.8415], ["O", 0.7597, 0.6675, 0.8644], ["Hf", 0.5096, 0.3844, 0.9327], ["Sr", 0.2593, 0.7917, 0.7033], ["O", 0.1469, 0.8756, 0.4765], ["Sr", 0.4992, 0.5594, 0.5283], ["Sr", 0.9641, 0.7226, 0.8718], ["Hf", 0.9223, 0.8546, 0.732], ["O", 0.5224, 0.7856, 0.8099], ["O", 0.6247, 0.109, 0.9969], ["Sr", 0.4063, 0.352, 0.8543], ["O", 0.5584, 0.5342, 0.9076], ["O", 0.2122, 0.1618, 0.509], ["Sr", 0.889, 0.5113, 0.5156], ["O", 0.3363, 0.5704, 0.4829], ["Sr", 0.6561, 0.32, 0.6947], ["Sr", 0.3402, 0.1381, 0.7264], ["O", 0.0252, 0.7379, 0.954], ["Sr", 0.5151, 0.9739, 0.7705], ["Sr", 0.403, 0.2005, 0.5443], ["O", 0.3851, 0.9325, 0.7236], ["O", 0.3694, 0.6328, 0.6621], ["O", 0.5696, 0.2714, 0.8952], ["Sr", 0.2979, 0.3458, 0.485], ["O", 0.2906, 0.2145, 0.6057], ["O", 0.6861, 0.5654, 0.502], ["Sr", 0.9781, 0.328, 0.4465], ["O", 0.106, 0.6908, 0.8228], ["O", 0.0927, 0.8312, 0.7418], ["O", 0.8088, 0.234, 0.8857], ["O", 0.4609, 0.2144, 0.9593], ["Sr", 0.9993, 0.4655, 0.6269], ["O", 0.8135, 0.5699, 0.9507], ["Sr", 0.2584, 0.2193, 0.9325], ["O", 0.4903, 0.6125, 0.5959], ["O", 0.6294, 0.7114, 0.6677], ["O", 0.8212, 0.3315, 0.4854], ["O", 0.4873, 0.8186, 0.9133], ["Sr", 0.7873, 0.4636, 0.8937], ["Sr", 0.3475, 0.4501, 0.6058], ["Hf", 0.1959, 0.2541, 0.652], ["Sr", 0.9071, 0.1891, 0.6757], ["Sr", 0.3257, 0.473, 0.7008], ["Sr", 0.4864, 0.9191, 0.8565], ["O", 0.9402, 0.717, 0.504], ["Hf", 0.6781, 0.2219, 0.8486], ["O", 0.4281, 0.4351, 0.9826], ["Sr", 0.7644, 0.0982, 0.7608], ["O", 0.6104, 0.3696, 0.8282], ["Sr", 0.6933, 0.1797, 0.5117], ["O", 0.1092, 0.1372, 0.3909], ["O", 0.5435, 0.4037, 0.6333], ["O", 0.8355, 0.2917, 0.7338], ["Sr", 0.7944, 0.6058, 0.6957], ["O", 0.8878, 0.9186, 0.7837], ["O", 0.3148, 0.965, 0.8182], ["O", 0.5976, 0.0776, 0.8336], ["O", 0.1195, 0.1277, 0.9827], ["Sr", 0.1203, 0.2702, 0.5611], ["Sr", 0.8148, 0.423, 0.7846], ["O", 0.9023, 0.9003, 0.9888], ["O", 0.6314, 0.6072, 0.3955], ["O", 0.0208, 0.5339, 0.4146], ["O", 0.8822, 0.6809, 0.751], ["Sr", 0.4885, 0.2247, 0.4245], ["O", 0.6768, 0.3866, 0.9582], ["O", 0.3466, 0.396, 0.9131], ["O", 0.5401, 0.0226, 0.4148], ["Sr", 0.497, 0.985, 0.9536], ["O", 0.1051, 0.4367, 0.4802], ["Sr", 0.0611, 0.9396, 0.9365], ["O", 0.3582, 0.8868, 0.3937], ["Sr", 0.7135, 0.7815, 0.4978], ["O", 0.2664, 0.2727, 0.4203], ["Sr", 0.7122, 0.9164, 0.6792], ["O", 0.0392, 0.2486, 0.625], ["Sr", 0.3181, 0.7199, 0.8042], ["Sr", 0.3615, 0.6239, 0.9099], ["Sr", 0.0338, 0.2487, 0.756], ["Hf", 0.259, 0.1291, 0.8215], ["O", 0.7486, 0.993, 0.4889], ["Sr", 0.1709, 0.5617, 0.5281], ["Sr", 0.5751, 0.5924, 0.8374], ["O", 0.1307, 0.2014, 0.6994], ["Sr", 0.0028, 0.7584, 0.4426], ["Sr", 0.721, 0.3231, 0.6076], ["O", 0.0151, 0.9386, 0.8766], ["O", 0.4643, 0.4405, 0.4117], ["Sr", 0.7458, 0.7631, 0.7941], ["O", 0.6993, 0.1641, 0.6524], ["O", 0.9721, 0.9739, 0.4174], ["O", 0.3086, 0.3982, 0.547], ["O", 0.1003, 0.1198, 0.8038], ["Sr", 0.9599, 0.1333, 0.8532], ["O", 0.1911, 0.427, 0.6518], ["O", 0.3408, 0.2485, 0.7932], ["Sr", 0.6588, 0.4336, 0.4562], ["O", 0.8179, 0.4316, 0.6559], ["Sr", 0.7577, 0.1962, 0.944], ["O", 0.704, 0.2291, 0.4135], ["O", 0.9599, 0.2947, 0.9611], ["O", 0.6164, 0.6371, 0.984], ["O", 0.8785, 0.0173, 0.7123], ["O", 0.2274, 0.5699, 0.9616], ["Sr", 0.4157, 0.7944, 0.576], ["Sr", 0.1649, 0.0585, 0.4552], ["O", 0.2462, 0.1949, 0.8693], ["O", 0.3017, 0.6325, 0.7455], ["Sr", 0.5341, 0.6897, 0.7348], ["Sr", 0.0756, 0.6168, 0.7624], ["O", 0.5895, 0.2025, 0.5708], ["O", 0.0171, 0.4578, 0.5654], ["O", 0.3606, 0.2586, 0.6772], ["O", 0.6409, 0.5585, 0.776], ["Sr", 0.5178, 0.3686, 0.77], ["O", 0.5378, 0.5022, 0.7016], ["O", 0.2402, 0.7573, 0.5461], ["O", 0.9969, 0.5176, 0.8882], ["O", 0.7199, 0.9685, 0.9514], ["Sr", 0.2386, 0.5198, 0.4288], ["Hf", 0.5302, 0.5837, 0.6493], ["Sr", 0.0639, 0.856, 0.5307], ["O", 0.6734, 0.8697, 0.741], ["Sr", 0.6759, 0.7271, 0.9228], ["O", 0.2783, 0.9877, 0.9585], ["O", 0.7789, 0.7849, 0.4207], ["O", 0.0319, 0.4292, 0.7884], ["Sr", 0.0789, 0.9008, 0.8062], ["O", 0.8725, 0.3756, 0.3882], ["O", 0.2053, 0.719, 0.4148], ["O", 0.8844, 0.7874, 0.6838]]}, "definitions": "The barrier for holes is the channel's valence edge less the insulator's, and that for electrons is the insulator's conduction edge less the channel's. By our own rule, the glass's valence edge passes over one filled level for every 20 anions, which in oxides usually puts it 0.2 to 0.7 eV under the highest, and with nitrogen can put it further. Its conduction edge passes over up to as many empty levels that are spread over fewer than ten atoms.", "run_times": ["r²SCAN and HSE06 on the channel's crystal in our DFT code (8 atoms): 44 s on 16 vCPUs (Intel Xeon).", "melt, quench and vibrations of the glass with PET-MAD, 6 runs (101 atoms): 1,676 to 2,300 s each on 4 vCPUs (AMD EPYC).", "r²SCAN relaxation of the glass in our DFT code, 6 runs (101 atoms): 177 to 841 s each on 16 vCPUs (AMD EPYC, Intel Xeon).", "levels of the glass in our DFT code, once with HSE06 and twice with dielectric-dependent PBE0, 6 runs (101 atoms): 343 to 784 s each on 16 vCPUs (AMD EPYC).", "melt and quench of the insulator on the channel with PET-MAD, 10 runs (228 atoms): 1,097 to 1,557 s each on 16 vCPUs (AMD EPYC).", "r²SCAN relaxation of the stack in our DFT code, 10 runs (228 atoms): 439 to 788 s each on 16 vCPUs (AMD EPYC, Intel Xeon)."]}